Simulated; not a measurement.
{"formula": "VW14Mo", "space_group": "Cmmm", "property": "Bader charges", "method": {"name": "r²SCAN, with Bader's analysis of the density", "program": "our DFT code", "known_error": "In our tests on over 100 crystals, our DFT code's and VASP's mean charges of an element differed by 0.01 e in the median, and by about 0.3 e at most, in perchlorates, where our DFT code's match a calculation with all the electrons."}, "notes": ["Sites are numbered by element in the order of the structure's list, and are given only where an element's atoms differ by 0.05 e or more.", "A Bader charge is not an oxidation state: in a salt it's usually smaller, and in an alloy it also counts how the atoms share the space.", "Our own script averages the atoms' charges, and gives any maximum of the density on a bond between two like atoms of a non-metal or metalloid to those atoms.", "Electrons between the atoms, as in an electride, count as an atom's unless the density has a maximum there.", "The values leave out spin–orbit coupling."], "structure": {"cell": {"a": 6.313, "b": 8.933, "c": 8.922}, "sites": [["V", "2a", 0, 0, 0], ["W", "2c", 0.5, 0, 0.5], ["W", "2d", 0, 0, 0.5], ["W", "4e", 0.25, 0.25, 0], ["W", "4f", 0.25, 0.25, 0.5], ["W", "8n", 0, 0.2493, 0.2487], ["W", "8o", 0.2488, 0, 0.248], ["Mo", "2b", 0.5, 0, 0]], "relaxed_in": "r²SCAN", "starting_structure": "a calculated one from the Alexandria database"}, "values": {"mean_charges_e": {"V": 0.88, "W": -0.07, "Mo": 0.08}, "charges_of_unlike_sites_e": {"W1": 0.01, "W2": 0.0, "W3": -0.16, "W4": -0.01, "W5": -0.07, "W6": -0.09}, "mean_basin_volumes_Å3": {"V": 10.2, "W": 16.2, "Mo": 14.9}}, "ground_state": {"method": "r²SCAN", "program": "our DFT code", "energy_above_hull_meV_per_atom": 0, "magnetic_order": "none"}, "run_times": {"this_property": ["Our DFT code, r²SCAN single point with Bader charges (16 atoms, 864 k-points): 56 s on 16 vCPUs (AMD EPYC)."]}}